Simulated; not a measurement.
{"formula": "NaYb(BH4)4", "space_group": "C2/c", "property": "a calculation that gave no result", "of": {"calculation": "the phonons' Boltzmann equation", "settings": {"functional": "r2SCAN", "temperature": 300, "grain": 100}}, "method": {"name": "the phonons' Boltzmann equation, for the crystal as relaxed in r²SCAN", "program": "dft"}, "notes": ["The remaining notes are on the crystal's structure and ground state.", "r²SCAN binds trivalent Yb too weakly, by about 0.6 eV for each Yb atom beyond its usual error, and divalent YbCl₂ by 0.4, in our tests against measurement. It also puts Yb's filled 4f levels too high, which narrows the gap of a compound of divalent Yb or closes it.", "Beside the open 4f shell of trivalent Ce, Eu or Yb, the gap in r²SCAN usually opens at the 4f levels, and was 4 to 8 times too narrow in our tests on five oxides.", "With spin–orbit coupling a gap in r²SCAN is usually too narrow, so it needn't be nearer the real one than the gap without.", "r²SCAN can choose the wrong magnetic order, or give one to a crystal that really has none."], "caution": "Some of these results are doubtful; see the notes after them.", "structure": {"cell": {"a": 8.362, "b": 11.994, "c": 8.875, "beta": 90.49}, "sites": [["Na", "4a", 0, 0, 0], ["Yb", "4e", 0, 0.3521, 0.25], ["B", "8f", 0.0174, 0.2338, 0.4697], ["B", "8f", 0.2381, 0.4677, 0.2382], ["H", "8f", 0.011, 0.332, 0.9987], ["H", "8f", 0.0349, 0.1801, 0.5824], ["H", "8f", 0.0934, 0.2013, 0.1117], ["H", "8f", 0.1304, 0.494, 0.6585], ["H", "8f", 0.1397, 0.2342, 0.3928], ["H", "8f", 0.1421, 0.0226, 0.2697], ["H", "8f", 0.1881, 0.464, 0.3683], ["H", "8f", 0.2394, 0.1298, 0.8006]], "relaxed_in": "r²SCAN", "starting_structure": "a measured one from the Crystallography Open Database"}, "ground_state": {"method": "r²SCAN", "program": "dft", "energy_above_hull_meV_per_atom": 36, "magnetic_order": "ferromagnetic", "kind_of_order_is_decided_in_this_method": false}, "notes_on_the_results": {"notes": ["The conductivity isn't settled, since the fitted force constants miss the cubic forces by 28.7%, where the limit is 25%. That is a failure of the fit, which in a magnet or a metal can come of the electrons changing their state as the atoms move.", "The remaining notes are on the crystal's structure and ground state.", "The crystal's relaxation began in space group Cmcm with 44 atoms in the primitive cell, and didn't keep that symmetry.", "The magnetic order is undecided, since the lowest states are too close to rank with confidence.", "The gap depends on the order: in r²SCAN and on the same k-points, another state, with opposed spins and no net moment, has a gap that is 0.07 eV wider."]}, "run_times": {"this_calculation": ["Drawing of randomly displaced supercells: 12 s on 4 vCPUs (AMD EPYC).", "r²SCAN single point, 40 runs (spin-polarised): from 64 s (264 atoms, 4 k-points) to 6.9 min (440 atoms, 2×2×2 k-mesh) on 16 vCPUs (AMD EPYC), summing to 92 min.", "PBEsol+U single point, 4 runs (spin-polarised): from 32 s (44 atoms, 90 k-points) to 1.9 min (88 atoms, 45 k-points) on 16 vCPUs (AMD EPYC), summing to 3.5 min.", "PBEsol+U search for the lowest filling of the orbitals (88 atoms, 4 k-points, spin-polarised, light settings): 2.6 min on 16 vCPUs (AMD EPYC).", "PBEsol+U relaxation (88 atoms, 12 k-points, spin-polarised, 8 steps): 5.2 min on 16 vCPUs (AMD EPYC).", "PBEsol+U single point with band energies, 3 runs (44 atoms, 90 k-points, spin-polarised): from 39 s (bands at 30 k-points) to 52 s (bands at 107 k-points) on 16 vCPUs (AMD EPYC), summing to 2.2 min.", "PBEsol+U DFPT permittivity and Born charges with their ground state (44 atoms, 48 k-points, spin-polarised): 5.5 min on 16 vCPUs (AMD EPYC).", "phono3py, harmonic phonons, after a fit of force constants to given forces (44 atoms, 90 q-points): 12 min on 16 vCPUs (AMD EPYC).", "Together these used 33 vCPU-hours."]}}